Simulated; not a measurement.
{"formula": "Lu2CuO4", "space_group": "I4/mmm", "property": "altermagnetism and spin splitting", "method": {"name": "r²SCAN+U (U = 3 eV on Cu)", "program": "dft", "known_error": "Its classing of a given order agreed with a second analysis for all 137 antiferromagnets in our tests, so it is as sure as the calculated order and structure."}, "notes": ["In the calculated order, spins are opposed in all of the Cu–Cu pairs at 3.81 Å and in none at 5.38 Å. The real crystal's pattern can be another.", "The remaining notes are on the crystal's structure and ground state.", "In our tests on ten oxides and oxychlorides of divalent Cu, the gap in r²SCAN with a U missed measured ones by 0.4 eV on average, and was from 1.0 too narrow to 0.4 too wide.", "r²SCAN+U can choose the wrong magnetic order, or give one to a crystal that really has none."], "values": {"is_altermagnet": false, "largest_spin_moment_within_a_sphere_μB": 0.57}, "structure": {"cell": {"a": 3.807, "c": 11.34}, "sites": [["Lu", "4e", 0, 0, 0.3481], ["Cu", "2a", 0, 0, 0], ["O", "4c", 0, 0.5, 0], ["O", "4d", 0, 0.5, 0.25]], "relaxed_in": "r²SCAN+U (U = 3 eV on Cu)", "starting_structure": "a calculated one from the Alexandria database"}, "ground_state": {"method": "r²SCAN+U", "program": "dft", "energy_above_hull_meV_per_atom": 84, "magnetic_order": "antiferromagnetic"}, "notes_on_the_results": {"notes": ["It isn't an altermagnet, since a translation takes one spin's atoms to the other's, which makes the two spins' bands the same at every k-point. None of the orders that were searched is one."]}}